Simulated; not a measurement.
{"title": "On β-ZrF₄(100), SiCl₄ hands one Cl to one Zr atom that has 2 already, and leaves with one of the surface's halogen atoms", "sort": "barrier of a ligand exchange", "process": "A model of a step in thermal atomic layer etching. Materials and reagents are varied systematically, so this pair needn't be a known or workable etch.", "equation": "F* + SiCl₄ → Cl* + SiFCl₃", "notation": "A star marks what is bound to the surface. Each gas is the one written molecule, though some would condense or form dimers, as those of Al and Ga do strongly.", "surface": "β-ZrF₄(100). The reacting atom is one of the top Zr atoms, chosen for its low coordination. Before any exchange it has 6 F as neighbours, of which 1 F is terminal. Only paths that hand the ligand to that atom were searched. It already carries 2 Cl in place of as many of the surface's F, in the lowest form that a search with the potential and DFT's relaxations found. That state may be metastable, since the learned potential met a form 0.31 eV below its own lowest, in which a ligand was no longer bonded to the reacting atom, and which DFT didn't calculate.", "series": [{"series": "On fluorides and fluorinated surfaces, SiCl₄ hands one Cl to a metal atom that has 2 already, and leaves with one of the surface's halogen atoms", "what_changes": "the surface", "here": "β-ZrF₄(100)"}, {"series": "On β-ZrF₄(100), a reagent hands one Cl to one Zr atom that has 2 already, and leaves with one of the surface's halogen atoms", "what_changes": "the reagent", "here": "SiCl₄"}, {"series": "On β-ZrF₄(100), SiCl₄ hands one Cl after another to one Zr atom", "what_changes": "the number that the atom has already", "here": 2}], "method": {"slab": "The slab was cut from the crystal, at r²SCAN+rVV10's lattice, as a stoichiometric and nonpolar one whose ending the learned potential PET-MAD chose. Both its sides were relaxed in r²SCAN+rVV10 before its lowest atoms were held. For this record DFT relaxed all but the 54 held atoms of the slab's 160 (Zr₃₂Cl₂F₁₂₆), in a periodic cell of 12.59 by 12.59 Å at 75° (1.54 nm²) that is 30 Å high.", "dft": "Plane-wave PAW DFT, with a cutoff of 570 eV (around which the plane waves fade out), the Γ point alone, Gaussian smearing of 0.02 eV and a dipole correction. Each gas is one molecule in a box, at the same cutoff. Structures were converged on r²SCAN+rVV10's own forces, to 0.03 eV/Å unless a doubt says otherwise, by our optimiser, in which a learned potential only chooses the next point. Each energy is then a single point with a search for lower electronic states, magnetic ones included. The values in HSE06-D3(BJ), rev-vdW-DF2, RPBE and ωB97M-V are such single points on r²SCAN+rVV10's structures, and not those methods' own minima or saddles. RPBE has no dispersion term, so can put a state that dispersion binds, as it does a large adsorbed molecule, far too high.", "search": "Paths were searched with the potential PET-MAD (PET-MAD-S 1.6, learned from r²SCAN without spin), with D3(BJ) added. From 64 choices of reacting atoms it relaxed 203 poses with the bonds half made, tried to climb from 33 of them to saddles, and drove the bonds from 52 other starts, and found 3 paths, repeats included. The choices were of these sorts: Si goes to a bridging F of the same Zr atom; Si goes to a terminal F that isn't bonded to that Zr atom; Si goes to a bridging F that isn't bonded to that Zr atom. 3 of the lowest paths were then tried in DFT. The record gives one that runs downhill from the gas if there is one, and otherwise the lowest, preferring those without side reactions. Each saddle has a negative curvature in DFT, and was followed down on both sides. A lower path, or another reaction altogether, may exist. Any barrier between the gas and the path's start wasn't searched for in DFT. Where a path's products lie above its saddle, it was ranked mostly by their energy in the potential.", "zero_point_terms": "They are harmonic, from the vibrations of 8 atoms at and around the reacting bonds, with all the others held.", "warnings": "The optimiser's points go through the program's interface for dynamics, which can warn of a trajectory's energy whenever the search jumps to an unrelated structure. A real change of electronic state at a given structure shows against its single point, and is then listed as a doubt."}, "known_errors": ["This sort missed our check against the temperatures at which chlorosilanes begin to exchange Cl for F on fluoride powders, which tests only an order. Over 14 cases, the path's highest point over the free reagent in r²SCAN+rVV10 put 16 of 22 like pairs (73%) in the measured order, where the mark was 75% and chance gives 50%. No other reagent or sort of surface was tested. Si(CH₃)₄, which doesn't react, lay above SiCl₄ on 5 of the 5 fluorides that have both values, where the mark was 5 of 6. No single step's measured barrier was found.", "A search with twice the effort and another seed led DFT to a highest saddle or a product over 0.1 eV lower in 8 of 28 repeated cases (by up to 1.19 eV), and to another sort of outcome in 3. On bare oxides alone, it found a lower one in 4 of 7. A finer k-mesh changed 14 cases' energies by 0.003 eV on average (0.4% of their mean size), and by at most 0.01.", "Molecules and crystals passed our check of the changes between like cases, against measured or tabulated enthalpies, which include the vibrations that these energies lack. r²SCAN+rVV10's mean errors, with their shares of the enthalpies' mean size, were 0.17 eV (5%) for 19 sublimations of halides, 0.10 eV (9%) for 13 gaseous dimers and adducts, 0.31 eV (33%) for 9 gas reactions that each exchange two to four F for Cl (half of it from InF₃ alone) and 0.33 eV (35%) for 4 reactions that form gaseous acetylacetonates. In the first two groups its values mostly lie above the enthalpies. On r²SCAN+rVV10's structures the four shares were 4, 8, 50 and 52% in HSE06-D3(BJ); 11, 10, 39 and 46% in rev-vdW-DF2; 43, 42, 41 and 53% in RPBE; 4, 5, 35 and 24% in ωB97M-V.", "Energies are electronic ones, extrapolated to no smearing, with no zero-point, thermal or entropy terms and no spin–orbit coupling. They hold for this slab and coverage, and the slab's size wasn't varied for this case.", "No deeper bound state was searched for in this case."], "doubts": ["Some of these results are doubtful; see the notes after them."], "reacting_bonds": {"site_and_mechanism": "Si goes to a bridging F of the same Zr atom", "bonds_to_form": ["Cl162–Zr25", "Si161–F133"], "bonds_to_break": ["Si161–Cl162"], "bonds_free_to_break_or_stay": ["F133–Zr24", "F133–Zr25"]}, "outcome": "One saddle was found on the path.", "values": [{"quantity": "barrier", "definition": "The energy of the saddle less that of the adsorbed complex. The path itself starts 0.20 eV above the latter, and no barrier between those two was calculated.", "eV": {"r²SCAN+rVV10": 1.56, "HSE06-D3(BJ)": 1.68, "rev-vdW-DF2": 1.54, "RPBE": 1.95, "ωB97M-V": 1.6}, "agreement": "The slab's 4 methods with dispersion span 0.14 eV, or 9% of r²SCAN+rVV10's value.", "zero_point_term_to_add_eV": {"r²SCAN+rVV10": -0.01}}, {"quantity": "saddle's energy from the gas", "definition": "The energy of the saddle less that of the reactants apart. It's negative where the saddle lies below the gas's level.", "eV": {"r²SCAN+rVV10": 1.0, "HSE06-D3(BJ)": 1.06, "rev-vdW-DF2": 1.13, "RPBE": 2.46, "ωB97M-V": 1.02}, "agreement": "The slab's 4 methods with dispersion agree on the sign, and span 0.13 eV, or 13% of r²SCAN+rVV10's value. RPBE, without dispersion, has the same sign as r²SCAN+rVV10.", "zero_point_term_to_add_eV": {"r²SCAN+rVV10": 0.01}}, {"quantity": "reverse barrier", "definition": "The energy of the saddle less that of the path's end.", "eV": {"r²SCAN+rVV10": 0.78, "HSE06-D3(BJ)": 0.84, "rev-vdW-DF2": 0.72, "RPBE": 0.93, "ωB97M-V": 0.74}, "agreement": "The slab's 4 methods with dispersion span 0.12 eV, or 15% of r²SCAN+rVV10's value.", "zero_point_term_to_add_eV": {"r²SCAN+rVV10": -0.02}}, {"quantity": "largest rise", "definition": "Each method's own largest rise from one state to a later one, between the reactants and the products, among the states that it calculated. In r²SCAN+rVV10 it's from the adsorbed complex to the saddle.", "eV": {"r²SCAN+rVV10": 1.56, "HSE06-D3(BJ)": 1.68, "rev-vdW-DF2": 1.54, "RPBE": 2.46, "ωB97M-V": 1.6}, "agreement": "The slab's 4 methods with dispersion span 0.14 eV, or 9% of r²SCAN+rVV10's value.", "zero_point_term_to_add_eV": {"r²SCAN+rVV10": -0.01}}, {"quantity": "adsorption energy", "definition": "The energy of the adsorbed complex less that of the reactants apart. It's negative where the gas binds, before it reacts. Only places near the reacting sites were searched.", "eV": {"r²SCAN+rVV10": -0.56, "HSE06-D3(BJ)": -0.62, "rev-vdW-DF2": -0.41, "RPBE": 0.51, "ωB97M-V": -0.58}, "agreement": "The slab's 4 methods with dispersion agree on the sign, and span 0.21 eV, or 38% of r²SCAN+rVV10's value. RPBE, without dispersion, has the opposite sign to r²SCAN+rVV10.", "zero_point_term_to_add_eV": {"r²SCAN+rVV10": 0.02}}, {"quantity": "reaction energy, with further reactions"}, {"quantity": "reaction energy before anything leaves", "definition": "The energy of the path's end less that of the reactants apart.", "eV": {"r²SCAN+rVV10": 0.21, "HSE06-D3(BJ)": 0.23, "rev-vdW-DF2": 0.42, "RPBE": 1.53, "ωB97M-V": 0.28}, "agreement": "The slab's 4 methods with dispersion agree on the sign, and span 0.21 eV, or 100% of r²SCAN+rVV10's value. RPBE, without dispersion, has the same sign as r²SCAN+rVV10.", "zero_point_term_to_add_eV": {"r²SCAN+rVV10": 0.03}}, {"quantity": "desorption energy of what leaves, with further reactions"}], "rate_constants": {"about": "log₁₀ of rates in s⁻¹ over one saddle at one site, by harmonic transition-state theory. Each takes its method's energies, and r²SCAN+rVV10's quantum vibrations of the atoms that the zero-point terms cover, with those under 50 cm⁻¹ raised to that. The spread is that of the methods with dispersion. It isn't the whole error, since tunnelling, other paths, anharmonic motion and the other atoms' entropy are left out. None is given where a barrier is too low for the theory, or from a molecule that the method binds by under 3kT. They haven't been checked against measurements, and aren't rates of growth or etching.", "tables": [{"of": "From the gas over the saddle. It's for a free site and an ideal gas at 1 Torr, and holds while adsorbed molecules mostly desorb again. None is given where they would mostly fill the site.", "rates": [{"celsius": 150, "log10_per_second": {"r²SCAN+rVV10": -11.8, "HSE06-D3(BJ)": -12.5, "rev-vdW-DF2": -13.4, "RPBE": -29.2, "ωB97M-V": -12.0}, "spread_in_decades": 1.6}, {"celsius": 250, "log10_per_second": {"r²SCAN+rVV10": -9.3, "HSE06-D3(BJ)": -10.0, "rev-vdW-DF2": -10.7, "RPBE": -23.5, "ωB97M-V": -9.6}, "spread_in_decades": 1.4}, {"celsius": 350, "log10_per_second": {"r²SCAN+rVV10": -7.7, "HSE06-D3(BJ)": -8.2, "rev-vdW-DF2": -8.8, "RPBE": -19.5, "ωB97M-V": -7.8}, "spread_in_decades": 1.1}]}, {"of": "From the adsorbed complex over the saddle. The molecule can desorb instead, so this doesn't rank gases by how readily they react.", "rates": [{"celsius": 150, "log10_per_second": {"r²SCAN+rVV10": -6.4, "HSE06-D3(BJ)": -7.9, "rev-vdW-DF2": -6.2, "RPBE": null, "ωB97M-V": -6.9}, "spread_in_decades": 1.7}, {"celsius": 250, "log10_per_second": {"r²SCAN+rVV10": -2.9, "HSE06-D3(BJ)": -4.1, "rev-vdW-DF2": -2.7, "RPBE": null, "ωB97M-V": -3.3}, "spread_in_decades": 1.4}, {"celsius": 350, "log10_per_second": {"r²SCAN+rVV10": -0.5, "HSE06-D3(BJ)": -1.5, "rev-vdW-DF2": -0.4, "RPBE": null, "ωB97M-V": -0.8}, "spread_in_decades": 1.1}]}]}, "states": {"about": "All of these are r²SCAN+rVV10's, unless a key names another method. An atom's number is its place in the cell, and a bonded neighbour is any atom within about 1.3 times the sum of the covalent radii, which at a saddle can be a mere contact. Energies count from the surface before the step, with any arriving gas far away. An imaginary wavenumber is from DFT's curvature along a direction that the optimiser's model gave, so its size is a lower limit. A slab's gap and edges are those of the whole thin slab at its k-points, surface states and underside included, so they aren't the material's own. Where a molecule has no bound empty level, its LUMO is a state of its box. The dipole is the whole cell's, and is positive where its positive end is on top.", "in_order": [{"state": "the surface before the step", "is": "a minimum", "lengths_Å": {"F133–Zr24": 2.05, "F133–Zr25": 2.18}, "bonded_neighbours_Å": {"Zr24": "F143 1.87, F118 2.04, F133 2.05, F132 2.08, F123 2.11, F117 2.22, Cl160 2.78", "Zr25": "F110 2.08, F119 2.08, F116 2.11, F124 2.14, F133 2.18, Cl159 2.32, Cl160 2.64", "F133": "Zr24 2.05, Zr25 2.18"}, "bader_charges_e": {"Zr24": 2.86, "Zr25": 2.75, "F133": -0.75}, "gap_eV": {"r²SCAN+rVV10": 3.83, "HSE06-D3(BJ)": 4.86}, "band_edges_from_the_vacuum_eV": {"r²SCAN+rVV10": {"highest_filled": -9.08, "lowest_empty": -5.25}, "HSE06-D3(BJ)": {"highest_filled": -9.76, "lowest_empty": -4.9}}, "dipole_e_Å": 0.02}, {"state": "the arriving gas", "is": "a molecule of SiCl₄", "lengths_Å": {"Si161–Cl162": 2.02}, "bonded_neighbours_Å": {"Si161": "Cl165 2.02, Cl162 2.02, Cl163 2.02, Cl164 2.02", "Cl162": "Si161 2.02"}, "bader_charges_e": {"Si161": 3.03, "Cl162": -0.76}, "homo_lumo_gap_eV": {"r²SCAN+rVV10": 7.08, "HSE06-D3(BJ)": 7.89}}, {"state": "the adsorbed complex", "is": "a minimum off the path, the lowest that was found with the gas whole, which may lie at another site", "energy_eV": -0.56, "lengths_Å": {"Si161–Cl162": 2.1, "Cl162–Zr24": 3.0, "Cl162–Zr30": 3.71}, "bonded_neighbours_Å": {"Zr24": "F143 1.88, F118 2.03, F133 2.03, F123 2.07, F132 2.07, F117 2.15, Cl162 3.00", "Zr30": "F146 1.88, F128 1.99, F134 2.01, F139 2.06, F117 2.06, F109 2.11", "Si161": "Cl164 2.00, Cl165 2.00, Cl163 2.01, Cl162 2.10", "Cl162": "Si161 2.10, Zr24 3.00"}, "bader_charges_e": {"Zr24": 2.88, "Zr30": 2.88, "Si161": 3.03, "Cl162": -0.75, "sum over the atoms from the gas": 0.08}, "gap_eV": {"r²SCAN+rVV10": 3.44, "HSE06-D3(BJ)": 4.46}, "dipole_e_Å": 0.39, "other_bonds_since_the_reactants": "Zr24–Cl162 formed, and Zr24–Cl160 parted"}, {"state": "the path's start", "is": "a minimum", "energy_eV": -0.36, "lengths_Å": {"Cl162–Zr25": 4.5, "Si161–F133": 3.46, "Si161–Cl162": 2.02, "F133–Zr24": 1.91, "F133–Zr25": 4.01}}, {"state": "the saddle", "is": "a saddle", "energy_eV": 1.0, "lengths_Å": {"Cl162–Zr25": 2.54, "Si161–F133": 1.73, "Si161–Cl162": 2.65, "F133–Zr24": 2.21, "F133–Zr25": 3.64}, "angles_deg": {"Si161–Cl162–Zr25": 122, "F133–Zr25–Cl162": 49, "Cl162–Si161–F133": 74, "Zr24–F133–Si161": 145, "Zr25–F133–Si161": 110}, "imaginary_wavenumber_per_cm": 125, "bonded_neighbours_Å": {"Zr24": "F143 1.87, F118 2.03, F123 2.07, F132 2.14, F117 2.17, F133 2.21, Cl160 2.59", "Zr25": "F110 2.04, F119 2.05, F124 2.12, F116 2.25, Cl159 2.39, Cl162 2.54, Cl160 2.72", "F133": "Si161 1.73, Zr24 2.21", "Si161": "F133 1.73, Cl163 2.01, Cl165 2.03, Cl164 2.07, Cl162 2.65", "Cl162": "Zr25 2.54, Si161 2.65"}, "bader_charges_e": {"Zr24": 2.83, "Zr25": 2.69, "F133": -0.87, "Si161": 3.03, "Cl162": -0.62}, "gap_eV": {"r²SCAN+rVV10": 2.91, "HSE06-D3(BJ)": 3.92}, "dipole_e_Å": 0.15}, {"state": "the path's end", "is": "a minimum", "energy_eV": 0.21, "lengths_Å": {"Cl162–Zr25": 2.39, "Si161–F133": 1.64, "Si161–Cl162": 5.2, "F133–Zr24": 2.4, "F133–Zr25": 4.74}, "bonded_neighbours_Å": {"Zr24": "F143 1.88, F118 2.01, F123 2.08, F132 2.10, F117 2.13, F133 2.40, Cl160 2.49", "Zr25": "F110 2.04, F119 2.09, F124 2.12, F116 2.36, Cl162 2.39, Cl159 2.45, Cl160 2.64", "F133": "Si161 1.64, Zr24 2.40", "Si161": "F133 1.64, Cl165 1.99, Cl164 2.00, Cl163 2.00", "Cl162": "Zr25 2.39"}, "bader_charges_e": {"Zr24": 2.82, "Zr25": 2.67, "F133": -0.88, "Si161": 3.12, "Cl162": -0.58}, "gap_eV": {"r²SCAN+rVV10": 2.83, "HSE06-D3(BJ)": 3.82}, "dipole_e_Å": 0.36}, {"state": "the surface after the step", "is": "a minimum", "lengths_Å": {"Cl162–Zr25": 2.45}, "bonded_neighbours_Å": {"Zr24": "F143 1.88, F123 2.10, F118 2.11, F117 2.17, F132 2.18, Cl160 2.40, Cl162 2.77", "Zr25": "F110 2.02, F119 2.04, F124 2.05, F116 2.14, Cl159 2.32, Cl162 2.45", "Cl162": "Zr25 2.45, Zr24 2.77"}, "bader_charges_e": {"Zr24": 2.76, "Zr25": 2.71, "Cl162": -0.63}, "gap_eV": {"r²SCAN+rVV10": 3.73, "HSE06-D3(BJ)": 4.75}, "band_edges_from_the_vacuum_eV": {"r²SCAN+rVV10": {"highest_filled": -8.96, "lowest_empty": -5.23}, "HSE06-D3(BJ)": {"highest_filled": -9.63, "lowest_empty": -4.87}}, "dipole_e_Å": 0.04, "other_bonds_since_the_reactants": "Zr24–Cl162 formed, and Zr25–Cl160 parted"}, {"state": "the leaving gas", "is": "a molecule of SiCl₃F", "lengths_Å": {"Si161–F133": 1.57}, "bonded_neighbours_Å": {"F133": "Si161 1.57", "Si161": "F133 1.57, Cl163 2.01, Cl165 2.01, Cl164 2.01"}, "bader_charges_e": {"F133": -0.86, "Si161": 3.14}, "homo_lumo_gap_eV": {"r²SCAN+rVV10": 7.46, "HSE06-D3(BJ)": 8.19}}]}, "structures": {"about": "Positions in Å of the reacting groups and the atoms that hold them, with the vacuum along +z. The minima and saddles are r²SCAN+rVV10's. The slab is periodic in its plane, so two bonded atoms may be printed a cell apart.", "the path's start": "Zr24 10.72 3.63 17.96; Zr25 12.04 -0.49 17.94; F110 13.96 -1.07 18.21; F116 12.77 0.66 16.29; F117 9.17 5.12 18.23; F118 11.41 5.41 17.03; F119 10.14 -0.27 17.24; F123 12.11 3.01 16.52; F124 12.08 -1.82 16.38; F132 9.55 3.27 16.15; F133 9.37 2.44 18.60; F143 11.50 4.41 19.49; Cl159 11.32 -1.96 19.59; Cl160 12.24 1.61 19.15; Si161 8.20 2.00 21.83; Cl162 9.58 0.55 21.56; Cl163 9.08 3.81 21.61; Cl164 6.70 1.78 20.50; Cl165 7.44 1.87 23.70", "the saddle": "Zr24 10.86 3.65 17.91; Zr25 11.99 -0.52 18.02; F110 13.94 -1.05 18.27; F116 12.71 0.70 16.28; F117 9.11 4.88 18.27; F118 11.37 5.42 17.06; F119 10.12 -0.26 17.20; F123 11.97 3.15 16.23; F124 12.07 -1.68 16.25; F132 9.43 3.05 16.44; F133 9.65 2.12 18.95; F143 11.41 4.49 19.49; Cl159 11.49 -2.70 18.88; Cl160 12.69 2.00 18.73; Si161 8.84 1.71 20.42; Cl162 10.87 0.02 20.24; Cl163 9.65 3.14 21.59; Cl164 7.05 2.30 19.58; Cl165 8.16 0.26 21.67", "the path's end": "Zr24 10.73 3.78 17.89; Zr25 12.04 -0.71 18.11; F110 14.03 -1.09 17.94; F116 12.79 0.76 16.43; F117 9.13 5.16 18.12; F118 11.48 5.44 17.05; F119 10.12 -0.36 17.35; F123 11.97 3.14 16.36; F124 12.13 -1.71 16.24; F132 9.34 3.06 16.50; F133 8.99 2.75 19.20; F143 11.25 4.50 19.55; Cl159 11.24 -2.94 18.72; Cl160 11.77 1.78 18.93; Si161 8.44 2.43 20.71; Cl162 12.58 -0.70 20.43; Cl163 8.69 4.12 21.76; Cl164 6.53 1.89 20.47; Cl165 9.54 0.93 21.45"}, "notes_on_the_results": {"doubts": ["What leaves is still bonded at the path's end (Zr24–F133), yet its leaving costs little or nothing. The surface's rearrangement afterwards probably hides that cost, so the desorption energy and the largest rise may be far too low.", "By the surface after the step, Zr25–Cl160 parted too. The equation doesn't show that, and the energies include it."]}, "run_times": ["search for low forms with the learned potential PET-MAD and D3(BJ), 3 runs (160 atoms): 1,837 to 2,234 s each on 16 vCPUs (AMD EPYC, Intel Xeon).", "r²SCAN+rVV10 relaxation, with the learned potential PET-MAD choosing the steps, 14 runs (160 to 165 atoms): 53 to 520 s each on 16 vCPUs (AMD EPYC, Intel Xeon).", "r²SCAN+rVV10 single point, with a search for lower electronic states, 17 runs (160 to 165 atoms): 111 to 329 s each on 16 vCPUs (AMD EPYC, AMD EPYC 9755, Intel Xeon).", "search for a molecule's low forms with the learned potential OrbMol-v2, 2 runs (5 atoms): 13 to 18 s each on 8 vCPUs (AMD EPYC).", "search for the step's paths with the learned potential PET-MAD and D3(BJ) (165 atoms): 22,732 s on 16 vCPUs (AMD EPYC).", "r²SCAN+rVV10 relaxation of a molecule in the DFT code, with the learned potential PET-MAD choosing the steps, 3 runs (5 atoms): 16 to 24 s each on 8 vCPUs (AMD EPYC).", "r²SCAN+rVV10 single point of a molecule in the DFT code, with a search for lower electronic states, 5 runs (5 atoms): 22 to 37 s each on 8 vCPUs (AMD EPYC, AMD EPYC 9755).", "r²SCAN+rVV10 search for saddles and their ends in the DFT code, with the learned potential PET-MAD choosing the steps (165 atoms): 1,380 s on 16 vCPUs (AMD EPYC).", "rev-vdW-DF2 single point of a molecule in the DFT code, with a search for lower electronic states, 4 runs (5 atoms): 15 to 26 s each on 8 vCPUs (AMD EPYC).", "RPBE single point of a molecule in the DFT code, with a search for lower electronic states, 4 runs (5 atoms): 8 to 12 s each on 8 vCPUs (AMD EPYC).", "HSE06-D3(BJ) single point of a molecule in the DFT code, with a search for lower electronic states, 4 runs (5 atoms): 16 to 29 s each on 8 vCPUs (AMD EPYC).", "ωB97M-V single point of a molecule in the DFT code, with a search for lower electronic states, 4 runs (5 atoms): 55 to 99 s each on 8 vCPUs (AMD EPYC).", "rev-vdW-DF2 single point, with a search for lower electronic states, 4 runs (160 atoms): 52 to 114 s each on 16 vCPUs (AMD EPYC, AMD EPYC 9755).", "RPBE single point, with a search for lower electronic states, 4 runs (160 atoms): 42 to 88 s each on 16 vCPUs (AMD EPYC, AMD EPYC 9755).", "HSE06-D3(BJ) single point, with a search for lower electronic states (160 atoms): 21 s on one H100.", "ωB97M-V single point, with a search for lower electronic states (160 atoms): 63 s on one H100.", "rev-vdW-DF2 single points on 4 structures in the DFT code, with a search for lower electronic states (165 atoms): 504 s on 16 vCPUs (AMD EPYC 9755).", "RPBE single points on 4 structures in the DFT code, with a search for lower electronic states (165 atoms): 347 s on 16 vCPUs (AMD EPYC 9755).", "HSE06-D3(BJ) single points on 4 structures in the DFT code, with a search for lower electronic states (165 atoms): 87 s on one H100.", "ωB97M-V single points on 4 structures in the DFT code, with a search for lower electronic states (165 atoms): 254 s on one H100.", "r²SCAN+rVV10 force constants by finite differences in the DFT code, 5 runs (160 to 165 atoms): 267 to 1,820 s each on 16 vCPUs (AMD EPYC, AMD EPYC 9755, Intel Xeon).", "r²SCAN+rVV10 force constants by finite differences in the DFT code, 2 runs (5 atoms): 74 to 100 s each on 8 vCPUs (AMD EPYC).", "HSE06-D3(BJ) single point, with a search for lower electronic states, 3 runs (160 atoms): 21 to 23 s each on one H200.", "ωB97M-V single point, with a search for lower electronic states, 3 runs (160 atoms): 59 to 69 s each on one H200.", "r²SCAN+rVV10 relaxation of a molecule in the DFT code, with the learned potential OrbMol-v2 choosing the steps, 2 runs (5 atoms): 16 to 17 s each on 16 vCPUs (AMD EPYC)."]}